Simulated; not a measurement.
{"formula": "CaCe2Br6", "space_group": "C2/m", "property": "one free layer's structure and bands, and the energy to peel it off the crystal", "method": {"name": "r²SCAN+rVV10, with HSE06 for the gap that is marked so", "program": "dft", "known_error": "Layers with moments or a Hubbard U are all but untested against measurement, and in our tests of r²SCAN+rVV10 on others its exfoliation energies lay within the wide scatter of measurements for three crystals and 35% under the one measurement for a fourth, the gaps of 11 monolayers were on average a fifth narrower than tunnelling spectra give on a substrate (which itself narrows them), and the ionisation energies of three dichalcogenides were within 0.15 eV of the usual values on a substrate, so that with the narrow gaps their affinities came out 0.4 to 0.6 eV too large, while wide-gap BN's ionisation energy was 1.5 eV too small. Those tests were all without HSE06."}, "notes": ["Here k is in the reciprocal vectors of the layer's cell.", "The f electrons may fill other orbitals in each run in HSE06, which isn't checked, so those gaps are less sure.", "The layer's values leave out spin–orbit coupling.", "The free layer keeps the order of spins that it has within the crystal, and no other was tried.", "The shortest contact between the crystal's layers is Br–Br.", "The layer was relaxed with about 14 Å of vacuum between its images, keeping its symmetry, and wasn't tested for distortions or unstable vibrations. Its cell is converged to about 0.3% by its stress, with any steps made between relaxations in fixed cells.", "The space group and the ground state are the bulk crystal's, as are the sizes of the errors in the later notes, though their warnings about the method hold for the layer too.", "The remaining notes are on the crystal's structure and ground state.", "r²SCAN leaves the 4f electron of trivalent Ce at the Fermi level, which can make an insulator a metal. A partly filled 4f shell has several states in r²SCAN, and a calculation can end in one that is up to 0.1 eV per atom above the lowest.", "Beside the open 4f shell of trivalent Ce, Eu or Yb, the gap in r²SCAN+rVV10 usually opens at the 4f levels, and was 4 to 8 times too narrow in our tests on five oxides.", "r²SCAN+rVV10 can choose the wrong magnetic order, or give one to a crystal that really has none."], "caution": "Some of these results are doubtful; see the notes after them.", "structure": {"free_layer": {"layer_group_in_its_standard_setting": "p-1", "cell": {"a": 4.102, "b": 11.109, "gamma": 100.8}, "columns": ["element", "x", "y", "height_Å", "moment_within_its_sphere_μB"], "atoms": [["Ca", 0.0, 0.0, 0.0, 0.0], ["Ce", 0.6796, 0.3586, -0.005, 1.43], ["Ce", 0.3204, 0.6414, 0.005, 1.43], ["Br", 0.2202, 0.4376, -2.053, 0.01], ["Br", 0.89, 0.7816, -1.647, 0.0], ["Br", 0.5586, 0.1156, -1.575, 0.0], ["Br", 0.4414, 0.8844, 1.575, 0.0], ["Br", 0.11, 0.2184, 1.647, 0.0], ["Br", 0.7798, 0.5624, 2.053, 0.01]], "relaxed_in": "r²SCAN+rVV10"}, "bulk_crystal": {"cell": {"a": 15.195, "b": 4.108, "c": 9.813, "beta": 103.46}, "sites": [["Ca", "2a", 0, 0, 0], ["Ce", "4i", 0.3212, 0, 0.6417], ["Br", "4i", 0.0274, 0, 0.3027], ["Br", "4i", 0.3199, 0, 0.333], ["Br", "4i", 0.3634, 0, 0.9639]], "relaxed_in": "r²SCAN+rVV10", "starting_structure": "a calculated one from the Alexandria database"}}, "values": {"exfoliation_energy_meV_per_Å2": 11.2, "exfoliation_energy_meV_per_atom": 56, "layer_band_gap_eV": 0.54, "layer_gap_is_direct": null, "layer_least_direct_gap_within_one_spin_eV": 0.59, "layer_least_direct_gap_at": "k = (0, 0.5)", "layer_band_gap_hse06_eV": 1.0, "layer_ionisation_energy_eV": 4.26, "layer_electron_affinity_eV": 3.72, "layer_magnetic_order": "ferromagnetic", "layer_net_moment_μB_per_formula_unit": 4.0, "layer_thickness_between_outermost_nuclei_Å": 4.11, "layer_strain_when_freed_percent": {"least": -0.3, "greatest": 0.0}, "layer_spacing_in_the_crystal_Å": 6.64, "shortest_contact_between_layers_Å": 3.83}, "ground_state": {"method": "r²SCAN+rVV10", "program": "dft", "energy_above_hull_meV_per_atom": 31, "magnetic_order": "ferromagnetic", "kind_of_order_is_decided_in_this_method": false}, "notes_on_the_results": {"notes": ["The layer's gap comes out indirect, with its valence top at k = (0, 0.5) and its conduction bottom at a point near k = (0.34, −0.19), but by under 0.1 eV, too little for the method to settle.", "In HSE06, by the DFT code, at the same positions and without spin–orbit coupling, the layer's gap is 1.00 eV. The crystal's gap in HSE06 is 0.83 eV.", "The layer keeps about the crystal's gap, which suggests that its f electrons fill the same orbitals. If they don't, the exfoliation energy may be far off.", "The remaining notes are on the crystal's structure and ground state.", "The magnetic order is undecided, since the states that were compared may fill their orbitals differently."]}, "run_times": {"this_property": ["r²SCAN+rVV10 single point, 9 runs (9 atoms, spin-polarised): from 26 s to 77 s (both of those: 24 k-points, cell with vacuum) on 16 vCPUs (Intel Xeon), summing to 7.3 min.", "r²SCAN+rVV10 relaxation in a fixed cell, 5 runs (9 atoms, 24 k-points, spin-polarised, cell with vacuum, 4 steps): 34 to 54 s each on 16 vCPUs (Intel Xeon), summing to 3.6 min.", "r²SCAN+rVV10 single point with band energies, 2 runs (9 atoms, 24 k-points, spin-polarised, cell with vacuum): 74 s (bands at 81 k-points) and 1.9 min (bands at 111 k-points) on 16 vCPUs (Intel Xeon).", "HSE06 single point with band energies, 2 runs (9 atoms, 10 k-points, bands at 4 k-points, spin-polarised, cell with vacuum): 12 to 16 min each on 32 vCPUs (Intel Xeon).", "HSE06 single point with band energies, 2 runs (9 atoms, 30 k-points, bands at 7 k-points, spin-polarised): 7.5 to 18 min each on 16 vCPUs (Intel Xeon).", "PBEsol+U single point, 4 runs (9 atoms, spin-polarised): from 31 s to 4.5 min (both of those: 6 k-points, cell with vacuum) on 4 vCPUs (Intel Xeon), summing to 7.6 min.", "PBEsol+U search for the lowest filling of the orbitals, 2 runs (9 atoms, spin-polarised, light settings): 1.7 min (10 k-points) and 2.6 min (6 k-points, cell with vacuum) on 4 vCPUs (Intel Xeon).", "Together these used 26 vCPU-hours."]}}